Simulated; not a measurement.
{"formula": "Li2Ga2Se3S", "space_group": "C2", "property": "band gap", "method": {"name": "HSE06, without phonons or spin–orbit coupling, but for the values that name the coupling", "program": "dft", "known_error": "In our tests on 150 semiconductors to which it gave 1 to 4 eV, HSE06 missed the measured gap by 0.3 eV on average, and was up to about 1 eV too narrow in ionic ones."}, "notes": ["In our tests on 16 gaps under 4 eV, HSE06 with the coupling was 0.2 eV narrower than measured on average, and it can be 1 eV narrower in an ionic crystal."], "structure": {"cell": {"a": 12.082, "b": 5.83, "c": 5.766, "beta": 117.82}, "sites": [["Li", "4c", 0.1182, 0, 0.8566], ["Ga", "4c", 0.1234, 0.5169, 0.3788], ["Se", "2a", 0, 0.283, 0], ["Se", "4c", 0.2501, 0.2641, 0.7355], ["S", "2b", 0, 0.7338, 0.5]], "relaxed_in": "r²SCAN", "starting_structure": "a calculated one from the Open Quantum Materials Database"}, "values": {"band_gap_eV": 3.39, "gap_type": "direct", "valence_top_at": "Γ", "conduction_bottom_at": "Γ", "least_direct_gap_eV": 3.39, "band_gap_with_spin_orbit_eV": 3.33}, "ground_state": {"method": "r²SCAN", "program": "dft", "energy_above_hull_meV_per_atom": 3, "band_gap_eV": 2.89, "magnetic_order": "none"}, "notes_on_the_results": {"notes": ["The gap with spin–orbit coupling is HSE06's, less the 0.06 eV that the coupling takes from the gap in r²SCAN on this structure."]}, "run_times": {"this_property": ["HSE06 single point with band energies (8 atoms, 60 k-points, bands at 4 k-points): 23 s on 16 vCPUs (Intel Xeon).", "r²SCAN+SOC single point with band energies (8 atoms, 60 k-points, with a search for the band edges over many further k-points): 25 s on 16 vCPUs (Intel Xeon).", "Together these used 13 vCPU-minutes.", "Of these, the runs added for a study of the band edges with spin–orbit coupling (methods run: r²SCAN+SOC) used 6.7 vCPU-minutes.", "A calculation may also rest on runs that weren't added for it."]}}